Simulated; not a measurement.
{"formula": "YFeO3", "space_group": "Pnma", "property": "the optical frequencies, with the atoms that move in each", "method": {"name": "lattice dynamics at Γ, starting from the crystal as relaxed in optB86b-vdW", "program": "VASP 6.6.1", "run_in": "optB86b-vdW", "as_run": ["VASP calculated the vibrations at Γ from displacements in optB86b-vdW, for the relaxed crystal, in its magnetic order."], "in_general": "The harmonic frequencies at the zone centre of the primitive cell are calculated in the ground state's own method and magnetic order, for a metal or an insulator. They leave out the longitudinal shift, anharmonicity and the rest of the zone, so they can't show that a crystal is stable. Against 15 or more crystals' measurements, r²SCAN's and HSE06's highest frequency was typically 2 or 3% off, more if soft. Our DFT code gives the force constants, or VASP the forces on displaced atoms, from which our own scripts take them. The scripts impose the crystal's symmetry and the acoustic sum rule, and find the modes."}, "notes": ["VASP calculated the vibrations at Γ from displacements in optB86b-vdW, for the relaxed crystal, in its magnetic order."], "structure": {"cell": {"a": 5.618, "b": 7.547, "c": 5.236}, "sites": [["Y", "4c", 0.0729, 0.25, 0.4804], ["Fe", "4a", 0, 0, 0], ["O", "4c", 0.4604, 0.25, 0.6122], ["O", "8d", 0.1936, 0.557, 0.6905]], "relaxed_in": "optB86b-vdW", "starting_structure": "a measured one from the Crystallography Open Database"}, "values": {"lowest_optical_vibration_at_Γ_in_cm⁻¹": 89, "highest_vibration_at_Γ_without_the_longitudinal_shift_in_cm⁻¹": 566}, "notes_on_the_results": {"notes": ["Optical vibrations at Γ in cm⁻¹, each with the element that has the largest share of its kinetic energy: 89 (59% Y), 105 (60% Y), 117 (57% Y), 141 (94% Y), 145 (88% Fe), 148 (94% Y), 155 (61% Fe), 156 (67% O), 162 (91% Y), 174 (71% Y), 176 (79% Y), 177 (83% Fe), 181 (70% Fe), 193 (44% Y), 202 (54% O), 205 (52% O), 212 (95% Y), 217 (81% Fe), 228 (52% O), 263 (71% Fe), 264 (81% O), 268 (79% O), 277 (87% Fe), 279 (73% Fe), 286 (63% Fe), 299 (67% O), 306 (95% O), 310 (91% O), 324 (89% O), 330 (97% O), 330 (43% Fe), 335 (99% O), 335 (87% O), 345 (81% O), 348 (63% Fe), 348 (96% O), 358 (100% O), 369 (100% O), 384 (97% O), 385 (85% O), 412 (89% O), 425 (96% O), 455 (100% O), 471 (98% O), 471 (95% O), 482 (98% O), 483 (99% O), 494 (99% O), 502 (93% O), 503 (97% O), 517 (97% O), 517 (90% O), 522 (100% O), 529 (97% O), 530 (96% O), 538 (100% O), 566 (100% O). In a polar crystal these are the transverse frequencies.", "Each element's frequency in cm⁻¹, if one of its atoms moved in every primitive cell, all in step, with the other atoms held, as a root mean square over sites and directions: Y 193, Fe 239 and O 402. The root mean square of all the frequencies at Γ, with the three acoustic ones as zero, is 340 cm⁻¹."]}, "run_times": {"this_calculation": ["VASP, optB86b-vdW forces in one displaced cell for Γ phonons, 20 runs (20 atoms, 180 k-points, spin-polarised): 19 to 39 min each on 16 vCPUs, summing to 9.1 h."]}}